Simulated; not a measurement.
{"formula": "Zr6NiRu5", "space_group": "Immm", "property": "plasma frequency and Fermi velocity", "method": {"name": "r²SCAN", "program": "The DFT code and BoltzTraP2 26.3.1", "known_error": "In our tests on 28 metals, its plasma frequencies missed the measured ones by 13% in the median and were mostly too high, most of all in the magnets Fe and FeSn, at 1.7 and 2.6 times the measured."}, "notes": ["These are the figures of the magnetic order that is given, and can change much with that order.", "The remaining notes are on the crystal's structure and ground state.", "r²SCAN can give a metal moments that are too large, or that the real one lacks, and can choose the wrong order."], "caution": "Some of these results are doubtful; see the notes after them.", "structure": {"cell": {"a": 4.602, "b": 6.505, "c": 13.808}, "sites": [["Zr", "4g", 0, 0.249, 0], ["Zr", "8l", 0, 0.2507, 0.3339], ["Ni", "2b", 0, 0.5, 0.5], ["Ru", "2c", 0.5, 0.5, 0], ["Ru", "4i", 0, 0, 0.1666], ["Ru", "4j", 0.5, 0, 0.3335]], "relaxed_in": "r²SCAN", "starting_structure": "a calculated one from the Alexandria database"}, "values": {"plasma_frequency_eV": null, "rms_fermi_velocity_1e5_m_per_s": null, "resistivity_times_mean_free_path_1e-16_ohm_m2": null}, "ground_state": {"method": "r²SCAN", "program": "dft", "energy_above_hull_meV_per_atom": 40, "magnetic_order": "antiferromagnetic"}, "notes_on_the_results": {"notes": ["The sums over the Fermi surface are at 300 K, without spin–orbit coupling. The plasma frequency is Drude's, unscreened. All electrons are taken to have one mean free path λ, which isn't calculated. Correlations that make electrons heavier are left out. The figures below failed a check, so they are only a guide, and aren't given as values.", "The plasma frequency is 3.48 eV along a, 3.32 along b and 3.22 along c, with a root mean square of 3.34. The root-mean-square velocity is 4.76 × 10⁵ m/s. On their own k-mesh, these sums have 0.33 states per eV and atom at the Fermi level.", "The resistivity times λ is 21.7 × 10⁻¹⁶ Ω m² along a, 22.4 along b and 24.2 along c, with a harmonic mean of 22.7.", "These figures aren't quite converged: between the two densest k-meshes that were used, the lowest, the middle and the highest plasma frequency differ by 0.16, 0.18 and 0.15 eV, and their root mean square by 5%.", "These figures fail our check of the slopes at some points, where the interpolated ones are about 9% too shallow."]}, "run_times": {"this_property": ["r²SCAN single point with band energies, 62 runs (24 atoms, 288 k-points, spin-polarised): from 2.5 min to 7.4 min (both of those: bands at 273 k-points) on 16 vCPUs, summing to 4.2 h.", "BoltzTraP2, band interpolation and Boltzmann transport, 5 runs (24 atoms): from 3 s (20 bands, 64 irreducible k-points) to 40 s (22 bands, 2,846 irreducible k-points) on 4 vCPUs (Intel Xeon), summing to 61 s.", "BoltzTraP2, band interpolation and Boltzmann transport (24 atoms, 22 bands, 8,740 irreducible k-points): 4.0 min on 32 vCPUs (Intel Xeon).", "Together these used 69 vCPU-hours."]}}